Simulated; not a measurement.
{"material": "amorphous SiO₂/largely crystalline HfO₂ with an oxide layer of 75% P and 25% Y", "family": "dipole layers between amorphous silica and largely crystalline hafnia", "design": {"dopant": "P", "codopant": "Y", "share": 25}, "added_cations_1e14_per_cm2": {"P": 5.44, "Y": 1.81}, "method": "Learned potentials made this structure. NEP89 quenched the two films, and PET-MAD relaxed them, and then, with every mass set to 25 u, melted the middle of the stack at 5000 K, held it at 3200 K for 4.5 ps, cooled it to 1400 K in 9 ps and then to 100 K, and relaxed it. r²SCAN at 500 eV (PAW, Γ point, dipole correction) then relaxed it for up to 12 steps, towards 0.12 eV/Å. Atoms tagged 0 stayed where the potentials put them, and those tagged 2 moved as one body. The undoped stacks' and crystalline oxides' values were calculated beforehand in the DFT code, with the same PAW files. A threshold shift is the vacuum step of a blank, which is the same stack with a layer of HfO₂, less this stack's. Each film's order is measured by the strongest Bragg peak of its outermost 12 cations, which is 1 in a perfect crystal. With only that many atoms, even a glass has a sizeable peak by chance. They are mostly atoms that are held during the melt, so either film can be less ordered nearer the layer. A cell counts only if a chain of bonds to oxygen joins the silica to the hafnia. By our own rule, a bond is within 1.25 times the sum of two covalent radii, or 3.1 Å for Ag, Cd, Hg, Tl, Pb, Bi and Po. This test wasn't applied to the blank's cells, or to those of the check against measurements. In trials with P alone, no chain of bonds joined the silica to the hafnia in 3 of 16 cells. The shift of such a cell is that of two separate faces with the oxide between them, and not of a bonded gate stack.", "check_against_measurements": "This method missed its check: for six elements, differences between mean shifts were 0.32 V off, where 0.25 was allowed and predicting no change gives 0.44. That supports a large change's direction, and not its size. The other quantities are unchecked. No measured shift was compared for P. Measured with Y alone, in other stacks: −0.14 V for 0.1 nm of its oxide, and −0.22 V for 0.7 nm (Zheng et al., IEEE Transactions on Electron Devices, 2022).", "limits": "There is no silicon channel, gate metal or fixed charge, and the layer was put at the interface by hand. The potentials have no explicit long-range electrostatics. PET-MAD's energies favour large dipoles more than r²SCAN's do, so it probably exaggerates differences between layers. The slab's free faces can set its gap. The melt's height is fixed by an assumed volume for each oxide, which the added thickness mostly repeats.", "zero_of_the_shifts": "The blank only adds HfO₂ to HfO₂, which should shift nothing, yet its vacuum step lies 0.26 ± 0.05 V from that of the stack with no layer, for an unknown cause. So the zero of these shifts is unsure by about that much, and those from the blank were mostly more negative than the measured ones.", "threshold_shift_of_all_cells_V": {"mean": -0.42, "standard_error": 0.111, "cells": 114, "mean_from_the_stack_with_no_layer": -0.139}, "r2SCAN": {"vacuum_step_hafnia_less_silica_eV": -1.296, "slab_gap_eV": 4.119, "highest_filled_state_shares": {"Si": 0.04, "O": 0.95, "Hf": 0.0, "P": 0.0, "Y": 0.01}, "lowest_empty_state_shares": {"Si": 0.0, "O": 0.42, "Hf": 0.53, "P": 0.04, "Y": 0.0}, "threshold_shift_V": 0.335, "largest_force_left_eV_per_angstrom": 0.077, "dopants": {"P": {"effective_coordination_number": 3.73, "oxygen_bond_angstrom": 1.528, "share_of_its_oxygens_on_Si": 0.13, "share_of_its_oxygens_on_Hf": 0.61}, "Y": {"effective_coordination_number": 5.51, "oxygen_bond_angstrom": 2.286, "share_of_its_oxygens_on_Si": 0.36, "share_of_its_oxygens_on_Hf": 0.09}}, "strongest_Bragg_peak_of_the_outermost": {"Hf": 1.0, "Si": 0.59}, "fewest_bonds_to_cut_to_part_the_films": 6, "Si_O_Si_bridges": 45, "oxygens_on_one_Si": 6, "O_O_bonds": 0}, "structure_from_the_learned_potentials": {"cell_angstrom": [10.5, 10.5, 30.0], "elements": "Si O Si O O Si Si O Si O O O O Si O Si O O O O Si O Si O O Si Si Si O O O O Si O O Si O O O Si O O O Si O Si O O O O O O O Si Si O O O O O O O Si Si Si O Si O O Si O O Hf Hf Hf Hf Hf O O O Hf Hf O Hf Hf O O O O O O Hf O O O O O O Hf Hf O Hf O O O O O O Hf O O O Hf O Hf O Hf Hf O O O O O Hf O Hf O O O O O Hf Hf O Hf Hf O O O O O O O O O O O P O P O O O P P O O P O P Y O O O O O O O O Y", "tags": "11110010100100000000010111100001010100101010001010110011000111111111001122212222211122112112121211111212111212122212112122121212122112212111212211111111111111111111111111", "positions_angstrom": [[7.857, 5.142, 8.815], [4.76, 2.453, 16.39], [9.145, 9.084, 13.478], [1.947, 9.63, 15.483], [0.617, 8.298, 5.746], [5.634, 7.336, 8.426], [5.499, 5.225, 13.173], [6.863, 6.361, 8.876], [10.094, 7.799, 11.097], [8.092, 10.269, 7.822], [0.619, 5.64, 5.881], [4.944, 7.948, 9.781], [3.835, 1.949, 5.255], [0.667, 4.243, 6.712], [4.625, 6.351, 7.6], [8.202, 0.136, 6.228], [4.425, 3.103, 7.497], [7.179, 9.641, 5.416], [0.771, 4.534, 8.31], [8.822, 2.155, 8.456], [4.677, 1.736, 8.335], [6.236, 3.928, 12.413], [8.435, 2.931, 7.089], [2.429, 8.622, 9.686], [5.739, 4.906, 14.726], [3.663, 7.141, 13.486], [3.05, 0.972, 10.64], [1.352, 7.004, 6.342], [7.817, 1.752, 6.105], [5.42, 7.312, 5.254], [9.778, 3.491, 6.389], [10.369, 8.31, 12.66], [3.579, 0.453, 5.898], [6.513, 1.16, 12.823], [2.006, 3.444, 6.279], [3.742, 8.62, 10.646], [9.753, 10.49, 5.747], [1.272, 7.04, 7.975], [4.838, 7.543, 14.475], [5.799, 8.831, 5.82], [3.981, 10.209, 10.994], [2.869, 7.014, 5.793], [1.459, 3.284, 13.752], [7.788, 0.97, 8.87], [6.238, 1.427, 8.659], [0.658, 9.84, 6.243], [7.816, 4.347, 10.221], [2.009, 0.063, 5.689], [9.254, 5.918, 8.509], [0.725, 9.852, 7.852], [7.9, 0.602, 10.434], [10.373, 9.062, 10.137], [3.978, 0.544, 7.476], [3.627, 3.347, 6.101], [7.797, 4.018, 11.812], [1.65, 0.55, 9.971], [5.976, 8.555, 7.413], [4.214, 4.76, 5.502], [7.401, 4.099, 7.612], [3.451, 7.949, 12.085], [8.513, 7.403, 11.081], [3.892, 1.981, 9.735], [7.805, 6.778, 12.416], [0.333, 6.015, 8.875], [7.867, 1.062, 12.017], [3.899, 5.568, 12.975], [1.179, 9.614, 9.372], [8.519, 2.598, 12.051], [4.566, 9.791, 5.338], [4.319, 6.324, 5.998], [8.882, 10.473, 12.725], [0.427, 6.524, 10.434], [6.902, 4.327, 23.214], [9.489, 2.574, 24.313], [4.239, 9.576, 24.305], [5.183, 2.663, 20.566], [9.492, 9.573, 24.31], [8.342, 0.827, 24.738], [5.493, 6.074, 22.73], [2.771, 6.076, 22.925], [1.655, 4.327, 23.217], [5.387, 5.994, 20.477], [6.648, 2.482, 19.16], [2.567, 0.787, 19.347], [9.488, 6.072, 24.312], [5.533, 4.329, 24.689], [4.889, 6.398, 18.494], [1.189, 2.398, 19.057], [0.283, 7.828, 24.679], [0.189, 1.412, 16.273], [2.804, 0.999, 17.274], [1.656, 7.827, 23.209], [9.334, 0.785, 20.67], [8.341, 4.327, 24.741], [1.333, 0.714, 21.043], [0.282, 4.322, 24.686], [9.604, 4.53, 20.2], [9.642, 4.514, 16.932], [10.47, 2.606, 20.595], [0.436, 2.986, 17.289], [4.049, 0.942, 20.781], [6.904, 7.821, 23.21], [1.373, 4.205, 21.171], [2.768, 2.578, 22.929], [9.146, 2.502, 18.777], [1.712, 6.262, 19.043], [7.68, 6.521, 19.196], [0.244, 2.569, 22.731], [5.086, 9.663, 20.571], [8.023, 6.072, 22.919], [6.818, 4.39, 20.895], [5.49, 2.584, 22.729], [6.906, 0.826, 23.211], [2.768, 9.577, 22.917], [0.026, 9.534, 20.619], [5.532, 0.828, 24.678], [7.729, 0.7, 19.35], [0.3, 10.004, 16.744], [8.342, 7.819, 24.738], [8.586, 9.063, 19.581], [8.018, 2.578, 22.924], [3.092, 7.83, 24.736], [4.273, 4.429, 20.648], [4.239, 2.578, 24.315], [7.126, 0.55, 15.533], [1.653, 0.826, 23.211], [7.187, 4.612, 17.317], [3.092, 0.825, 24.736], [0.695, 7.875, 16.445], [0.241, 9.578, 22.725], [5.533, 7.827, 24.682], [3.22, 7.479, 18.812], [7.917, 4.124, 19.14], [3.092, 4.33, 24.746], [4.241, 6.077, 24.315], [0.576, 5.958, 20.614], [5.491, 9.572, 22.722], [2.418, 3.413, 16.88], [4.283, 7.669, 20.677], [1.334, 7.951, 21.068], [0.248, 6.072, 22.732], [2.491, 1.838, 11.952], [0.282, 0.821, 24.685], [8.015, 9.574, 22.928], [3.432, 9.482, 19.226], [2.261, 7.321, 14.415], [6.188, 9.968, 19.005], [8.273, 4.666, 16.148], [7.985, 7.954, 13.527], [2.05, 8.107, 15.754], [8.091, 3.455, 15.258], [6.871, 7.886, 21.021], [7.076, 8.626, 16.32], [3.532, 2.374, 17.235], [2.654, 2.651, 13.232], [6.226, 6.472, 12.36], [4.006, 2.622, 13.78], [7.857, 9.878, 16.09], [3.886, 2.471, 18.781], [8.12, 7.673, 20.094], [5.954, 6.7, 16.124], [8.487, 5.289, 12.589], [9.405, 7.332, 20.857], [9.223, 9.519, 15.129], [8.711, 10.292, 17.342], [0.791, 9.971, 18.724], [8.106, 6.046, 15.578], [3.191, 7.743, 16.741], [6.63, 0.804, 21.113], [6.2, 2.419, 14.604]]}, "structure_after_r2SCAN": {"cell_angstrom": [10.5, 10.5, 30.0], "elements": "Si O Si O O Si Si O Si O O O O Si O Si O O O O Si O Si O O Si Si Si O O O O Si O O Si O O O Si O O O Si O Si O O O O O O O Si Si O O O O O O O Si Si Si O Si O O Si O O Hf Hf Hf Hf Hf O O O Hf Hf O Hf Hf O O O O O O Hf O O O O O O Hf Hf O Hf O O O O O O Hf O O O Hf O Hf O Hf Hf O O O O O Hf O Hf O O O O O Hf Hf O Hf Hf O O O O O O O O O O O P O P O O O P P O O P O P Y O O O O O O O O Y", "tags": "11110010100100000000010111100001010100101010001010110011000111111111001122212222211122112112121211111212111212122212112122121212122112212111212211111111111111111111111111", "positions_angstrom": [[7.898, 5.177, 8.761], [5.277, 2.36, 16.214], [9.298, 8.926, 13.315], [2.277, 9.219, 15.299], [0.617, 8.298, 5.746], [5.634, 7.336, 8.426], [5.699, 5.031, 12.972], [6.863, 6.361, 8.876], [10.2, 7.688, 11.011], [8.092, 10.269, 7.822], [0.619, 5.64, 5.881], [4.992, 7.973, 9.775], [3.835, 1.949, 5.255], [0.667, 4.243, 6.712], [4.625, 6.351, 7.6], [8.202, 0.136, 6.228], [4.425, 3.103, 7.497], [7.179, 9.641, 5.416], [0.771, 4.534, 8.31], [8.822, 2.155, 8.456], [4.677, 1.736, 8.335], [6.436, 3.748, 12.213], [8.435, 2.931, 7.089], [2.484, 8.61, 9.659], [6.042, 4.724, 14.51], [3.843, 6.876, 13.346], [3.062, 0.938, 10.677], [1.352, 7.004, 6.342], [7.817, 1.752, 6.105], [5.42, 7.312, 5.254], [9.778, 3.491, 6.389], [10.523, 8.126, 12.566], [3.579, 0.453, 5.898], [6.734, 0.994, 12.741], [2.006, 3.444, 6.279], [3.774, 8.582, 10.65], [9.753, 10.49, 5.747], [1.272, 7.04, 7.975], [5.037, 7.271, 14.312], [5.799, 8.831, 5.82], [3.955, 10.158, 11.083], [2.869, 7.014, 5.793], [1.716, 3.096, 14.0], [7.788, 0.97, 8.87], [6.238, 1.427, 8.659], [0.658, 9.84, 6.243], [8.011, 4.33, 10.125], [2.009, 0.063, 5.689], [9.271, 5.98, 8.41], [0.725, 9.852, 7.852], [7.984, 0.486, 10.372], [10.437, 8.976, 10.09], [3.978, 0.544, 7.476], [3.627, 3.347, 6.101], [8.006, 3.906, 11.684], [1.667, 0.522, 9.989], [5.976, 8.555, 7.413], [4.214, 4.76, 5.502], [7.401, 4.099, 7.612], [3.531, 7.768, 12.02], [8.622, 7.31, 10.954], [3.911, 1.928, 9.754], [7.931, 6.651, 12.272], [0.34, 6.002, 8.831], [8.077, 0.942, 11.929], [4.097, 5.325, 12.79], [1.224, 9.594, 9.352], [8.727, 2.48, 11.907], [4.566, 9.791, 5.338], [4.319, 6.324, 5.998], [9.106, 10.339, 12.588], [0.512, 6.406, 10.396], [7.572, 3.882, 22.834], [10.16, 2.129, 23.932], [4.909, 9.132, 23.925], [5.772, 2.3, 20.216], [10.162, 9.129, 23.93], [9.013, 0.383, 24.358], [6.163, 5.63, 22.349], [3.442, 5.631, 22.545], [2.326, 3.882, 22.836], [6.046, 5.631, 20.092], [7.211, 2.068, 18.801], [3.173, 0.4, 18.982], [10.159, 5.628, 23.932], [6.204, 3.885, 24.309], [5.382, 6.11, 18.172], [1.704, 1.938, 18.666], [0.953, 7.384, 24.298], [0.693, 1.052, 16.012], [3.45, 0.702, 16.927], [2.326, 7.383, 22.828], [9.942, 0.339, 20.326], [9.012, 3.882, 24.36], [1.952, 0.283, 20.677], [0.952, 3.878, 24.306], [10.207, 4.071, 19.814], [9.947, 4.162, 16.77], [11.062, 2.159, 20.242], [0.903, 2.659, 16.966], [4.656, 0.559, 20.421], [7.575, 7.377, 22.83], [1.992, 3.741, 20.792], [3.439, 2.134, 22.548], [9.703, 2.057, 18.425], [2.232, 5.723, 18.644], [8.289, 6.095, 18.819], [0.914, 2.124, 22.35], [5.668, 9.274, 20.234], [8.694, 5.628, 22.538], [7.451, 3.972, 20.514], [6.16, 2.14, 22.349], [7.576, 0.382, 22.83], [3.439, 9.133, 22.537], [0.639, 9.103, 20.253], [6.202, 0.384, 24.297], [8.299, 0.312, 19.038], [0.636, 9.645, 16.492], [9.013, 7.375, 24.358], [9.215, 8.614, 19.193], [8.688, 2.134, 22.544], [3.762, 7.386, 24.355], [4.914, 4.086, 20.314], [4.91, 2.134, 23.935], [7.472, 0.382, 15.393], [2.323, 0.382, 22.831], [7.52, 4.221, 17.011], [3.762, 0.38, 24.356], [0.942, 7.513, 16.281], [0.911, 9.133, 22.345], [6.203, 7.382, 24.301], [3.66, 7.08, 18.668], [8.503, 3.7, 18.72], [3.762, 3.885, 24.366], [4.911, 5.633, 23.934], [1.157, 5.465, 20.232], [6.162, 9.128, 22.342], [2.887, 3.12, 16.645], [4.899, 7.258, 20.411], [2.031, 7.504, 20.592], [0.918, 5.627, 22.351], [2.523, 1.814, 11.987], [0.953, 0.377, 24.304], [8.685, 9.129, 22.548], [4.001, 9.088, 18.916], [2.468, 6.887, 14.304], [6.772, 9.553, 18.684], [8.63, 4.418, 15.893], [8.088, 7.845, 13.367], [2.316, 7.702, 15.625], [8.517, 3.297, 14.888], [7.525, 7.441, 20.655], [7.362, 8.424, 16.106], [4.033, 2.134, 16.995], [2.851, 2.521, 13.302], [6.372, 6.298, 12.152], [4.26, 2.443, 13.668], [8.152, 9.665, 15.898], [4.372, 2.182, 18.54], [8.76, 7.235, 19.715], [6.268, 6.463, 15.939], [8.65, 5.186, 12.488], [10.041, 6.894, 20.489], [9.489, 9.288, 14.934], [9.078, 10.028, 17.116], [1.346, 9.588, 18.38], [8.474, 5.839, 15.44], [3.45, 7.355, 16.603], [7.23, 0.373, 20.777], [6.542, 2.299, 14.442]]}, "notes_on_the_results": {"note": "This is one small cell. Its step scatters from cell to cell by 0.6 to 1.2 V, depending on the layer, so only the mean of many is a prediction. A state's shares are as the DFT code divides it among the atoms, and another division would give other shares. In 26 of the 114 cells in the mean, cutting 3 bonds or fewer would part the two films. The other 88 have a mean shift of −0.44 ± 0.13 V."}, "run_times": ["melt and quench of 2 cells with the learned potential PET-MAD, 64 runs (170 atoms): 2,610 to 5,539 s each on 4 vCPUs (AMD EPYC, Intel Xeon).", "r²SCAN relaxation, 128 runs (170 atoms): 126 to 662 s each on 16 vCPUs (AMD EPYC, Intel Xeon).", "HSE06 single point, 3 runs (170 atoms): 481 to 887 s each on 16 vCPUs (AMD EPYC, Intel Xeon)."]}